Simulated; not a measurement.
{"formula": "Y2BeO4", "space_group": "Pnma", "property": "band gap under pressure", "method": {"name": "r²SCAN, from cells of slightly less and more volume with the shape and atoms relaxed, at 0 K", "program": "dft", "known_error": "In our tests of r²SCAN on nine mostly stiff crystals without moments, the gap's dE/d ln V was on average 1.0 eV from the measured one and its dE/dP 7 meV per GPa, though a soft crystal's error per GPa can be many times that."}, "notes": ["The remaining notes are on the crystal's structure and ground state.", "The gap in r²SCAN is typically 20 to 30% too narrow, by our tests."], "structure": {"cell": {"a": 10.402, "b": 3.535, "c": 9.884}, "sites": [["Y", "4c", 0.0902, 0.25, 0.1769], ["Y", "4c", 0.1165, 0.25, 0.5887], ["Be", "4c", 0.1951, 0.25, 0.8741], ["O", "4c", 0.0142, 0.25, 0.3853], ["O", "4c", 0.0467, 0.25, 0.8511], ["O", "4c", 0.2502, 0.25, 0.0176], ["O", "4c", 0.279, 0.25, 0.7446]], "relaxed_in": "r²SCAN", "starting_structure": "a measured one from the Crystallography Open Database"}, "values": {"gap_slope_with_pressure_meV_per_GPa": 19.3, "gap_slope_with_log_volume_eV": -2.15, "least_direct_gap_slope_with_log_volume_eV": -2.15, "hydrostatic_bulk_modulus_GPa": 111}, "ground_state": {"method": "r²SCAN", "program": "dft", "energy_above_hull_meV_per_atom": 29, "band_gap_eV": 4.73, "magnetic_order": "none"}, "notes_on_the_results": {"notes": ["With 2% less and more volume (steps of 0.02 in ln V), and the shape and atoms relaxed, the pressure changes by +2.19 and −2.26 GPa, which is a bulk modulus of 111 GPa. Each 1% of volume changes a by 0.17%, b by 0.22% and c by 0.61%.", "The r²SCAN gap changes by +43 meV when squeezed and by −43 meV when stretched, so dE/d ln V is −2.15 eV and dE/dP is 19.3 meV per GPa.", "The gap stays direct, so the least direct gap has nearly the same slope."]}, "run_times": {"this_property": ["r²SCAN relaxation in a fixed cell, 8 runs (28 atoms, 108 k-points): from 12 s (2 steps) to 26 s (5 steps) on 16 vCPUs (AMD EPYC), summing to 2.4 min.", "r²SCAN single point with band energies, 3 runs (28 atoms, 32 k-points, bands at 19 k-points): 7 to 8 s each on 16 vCPUs (AMD EPYC), summing to 22 s.", "Together these used 45 vCPU-minutes."]}}